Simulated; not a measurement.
{"formula": "K2NaGdCl6", "space_group": "Fm-3m", "property": "magnetic ground state among collinear orders", "method": {"name": "r²SCAN+rVV10", "program": "dft", "known_error": "On compounds whose moments are Gd's in our tests, it told rightly whether a magnet has a net moment or is an antiferromagnet in 74 of 88, and gave a net moment to 14 of the 68 antiferromagnets. Its competing phases and elements may have used any of our builds. Put on one zero, their energies agreed within 0.13 meV per atom in nine of ten, but about one magnetic run in fifty ended in another state."}, "notes": ["The moments are spins alone, and a site's is that within a sphere whose radius is about 0.4 of its atom's shortest bond.", "The gap of a halide in r²SCAN+rVV10 is typically 25 to 35% too narrow, by our tests."], "caution": "Some of these results are doubtful; see the notes after them.", "values": {"magnetic_order": "ferromagnetic", "kind_of_order_is_decided_in_this_method": false, "net_moment_μB_per_formula_unit": 7.0, "magnetisation_T": 0.28, "site_moments_μB": {"Gd": 6.93}}, "structure": {"cell": {"a": 10.556}, "sites": [["K", "8c", 0.25, 0.25, 0.25], ["Na", "4a", 0, 0, 0], ["Gd", "4b", 0.5, 0.5, 0.5], ["Cl", "24e", 0.2507, 0, 0]], "relaxed_in": "r²SCAN+rVV10", "starting_structure": "a calculated one from the Alexandria database"}, "ground_state": {"method": "r²SCAN+rVV10", "program": "dft", "energy_above_hull_meV_per_atom": 80}, "notes_on_the_results": {"notes": ["The magnetic order is undecided, since the lowest states are too close to rank with confidence. One of them has opposed spins and no net moment, and the values are for another. The spins lie 7.5 Å or more apart and hardly couple, so they would be paramagnetic at all but the lowest temperatures.", "This is the lowest state found from three collinear starts. With the full k-points, and relaxed only where that promised a gain, the best other state, in which the share of Gd–Gd pairs that are opposed is 2/3 at 7.46 Å, lies within 0.1 meV per Gd of it."]}}